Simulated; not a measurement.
{"formula": "Al4As2O9", "space_group": "Pbam", "property": "band gap under pressure", "method": {"name": "r²SCAN, from cells of slightly less and more volume with the shape and atoms relaxed, at 0 K", "program": "dft", "known_error": "In our tests of r²SCAN on nine mostly stiff crystals without moments, the gap's dE/d ln V was on average 1.0 eV from the measured one and its dE/dP 7 meV per GPa, though a soft crystal's error per GPa can be many times that."}, "notes": ["The remaining notes are on the crystal's structure and ground state.", "The gap in r²SCAN is typically 20 to 30% too narrow, by our tests."], "caution": "Some of these results are doubtful; see the notes after them.", "values": {"gap_slope_with_pressure_meV_per_GPa": 1.8, "gap_slope_with_log_volume_eV": -0.22, "least_direct_gap_slope_with_log_volume_eV": -1.13, "hydrostatic_bulk_modulus_GPa": 121}, "structure": {"cell": {"a": 7.679, "b": 7.884, "c": 5.58}, "sites": [["Al", "4e", 0, 0, 0.2423], ["Al", "4g", 0.1519, 0.3413, 0], ["As", "4h", 0.1951, 0.6901, 0.5], ["O", "2c", 0, 0.5, 0], ["O", "4g", 0.1286, 0.9046, 0], ["O", "4h", 0.1385, 0.9143, 0.5], ["O", "8i", 0.1438, 0.2037, 0.2607]], "relaxed_in": "r²SCAN", "starting_structure": "a guess, made by putting other elements into another crystal's structure, and relaxing or resizing it with learned potentials"}, "ground_state": {"method": "r²SCAN", "program": "dft", "energy_above_hull_meV_per_atom": 0, "band_gap_eV": 4.34, "magnetic_order": "none"}, "notes_on_the_results": {"notes": ["With 2% less and more volume (steps of 0.02 in ln V), and the shape and atoms relaxed, the pressure changes by +2.49 and −2.34 GPa, which is a bulk modulus of 121 GPa. Each 1% of volume changes a by 0.41%, b by 0.38% and c by 0.22%.", "The r²SCAN gap changes by +3 meV when squeezed and by −5 meV when stretched, so dE/d ln V is −0.22 eV and dE/dP is 1.8 meV per GPa.", "The least direct gap changes by +23 meV when squeezed and by −22 meV when stretched, so its dE/d ln V is −1.13 eV and its dE/dP is 9.3 meV per GPa.", "A slope of under 1 eV in the volume is within the method's error, so even its sign is unsure."]}, "run_times": {"this_property": ["r²SCAN relaxation in a fixed cell, 6 runs (30 atoms, 120 k-points): from 13 s (1 step) to 23 s (5 steps) on 16 vCPUs (AMD EPYC), summing to 1.8 min.", "r²SCAN single point with band energies, 3 runs (30 atoms, bands at 49 k-points): from 9 s (24 k-points) to 10 s (36 k-points) on 16 vCPUs (AMD EPYC), summing to 28 s.", "Together these used 36 vCPU-minutes."]}}